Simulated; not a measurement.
{"material": "amorphous Hf₅₄Lu₄₆ oxynitride with 29% N", "family": "amorphous high-κ oxides", "design": {"base": "Hf", "second": "Lu", "second_percent": 46, "third": null, "third_percent": 0, "fourth": null, "fourth_percent": 0, "nitrogen": 29}, "nominal_atomic_percent": {"Hf": 21.21, "Lu": 18.07, "N": 17.61, "O": 43.11}, "method": "One cell of this glass, which learned potentials quenched from the melt and DFT then relaxed. One cell's values scatter about the glass's. Springs kept the hot anions from pairing. So fast a quench leaves more disorder than a real glass has, and the composition may really crystallise or unmix. VASP then calculated the cells in r²SCAN+rVV10 at one k-point, without spin. A cell counts as relaxed if no force is over 0.15 eV/Å. A learned potential proposes how the ions follow a strain or a field, and directions in which it slides are pinned. That can leave one cell's modulus a fifth too high. The moduli are Voigt's averages, an upper bound. Neighbours are counted within 1.32 times the cation's usual distance to its three nearest anions, and their means are over the cations. The mean bond length averages each kind of bond's median. The formation energy is from the elements' crystals and molecules, whose runs had their own cutoff and k-meshes, with no correction. The electrons' responses are plain r²SCAN's. The spectrum is of independent electrons on a finer mesh, with the empty bands raised by HSE06's shift. Tauc's line is fitted where α is 30,000 to 200,000 per cm, and no gap is given where it ends well below the cells' lowest transitions. The index is at 633 nm, from ε∞ in a finite field, with that spectrum's dispersion.", "check_against_measurements": {"summary": "Against measurements on dense films and bulk glasses of oxides and oxynitrides, this method's mean error, and its root-mean-square error in a change, were: density 1% low and 5% (45 cases); Young's modulus 18% low and 21% (29 cases); index 1% high and 3% (34 cases); dielectric constant κ 3% low and 37% (76 cases); Tauc gap 13% low and 23% (31 cases, and 1 with no value). Over amorphous materials of all sorts, they were 1% high and 2% for 50 bond lengths, and 1% high and 13% for 53 coordination numbers. No formation energy or thermal conductivity was compared.", "properties": {"density": {"bar": "met", "least_change_taken_as_resolved": "12%"}, "Young's modulus": {"bar": "missed, with an error in a change of 21% (23% among films), against a bar of 11% and 64% for predicting no change", "least_change_taken_as_resolved": "26%"}, "refractive index": {"bar": "missed, with an error in a change of 4.1% among films, against a bar of 3.5% and 19% for predicting no change", "least_change_taken_as_resolved": "7%"}, "dielectric constant κ": {"bar": "missed, with an error in a change of 37% (45% among films), against a bar of 15% and 90% for predicting no change", "least_change_taken_as_resolved": "57%"}, "Tauc gap": {"bar": "missed, with an error in a change of 23%, against a bar of 9% and 39% for predicting no change", "least_change_taken_as_resolved": "26%"}, "mean bond length": {"bar": "missed, with an error in a change of 2.7% among films, against a bar of 2% and 22% for predicting no change", "least_change_taken_as_resolved": "4%"}, "mean coordination number": {"bar": "missed, with an error in a change of 13% (15% among films), against a bar of 10% and 69% for predicting no change", "least_change_taken_as_resolved": "17%"}}}, "atoms_in_the_cell": {"Hf": 22, "Lu": 18, "N": 18, "O": 44}, "density_g_per_cm3": 9.301, "youngs_modulus_gpa": 118.239, "mean_coordination": 5.675, "mean_bond_length_angstrom": 2.178, "formation_energy_ev_per_atom": -3.078, "static_dielectric_constant": 22.261, "refractive_index": 2.223, "tauc_gap_ev": 3.166, "bulk_modulus_gpa": 120.693, "shear_modulus_gpa": 44.227, "electronic_dielectric_constant": 4.693, "hse06_gap_between_levels_at_gamma_ev": 3.498, "failures": [], "structure_from_the_learned_potential": {"cubic_cell_side_angstrom": 11.29, "positions_angstrom": {"Hf": [[2.07, 10.615, 0.85], [0.442, 3.701, 6.582], [5.664, 2.789, 9.123], [10.488, 7.229, 7.639], [3.466, 2.572, 6.177], [2.774, 2.747, 10.851], [8.203, 6.715, 2.056], [10.964, 1.404, 0.811], [9.13, 6.33, 5.047], [10.34, 8.112, 10.433], [1.741, 8.388, 8.766], [0.209, 10.958, 9.275], [2.947, 5.233, 4.804], [3.117, 10.391, 3.861], [1.071, 8.126, 5.182], [7.346, 10.599, 9.194], [8.02, 0.92, 3.206], [3.328, 7.268, 2.301], [1.567, 0.077, 6.459], [6.396, 8.869, 3.574], [4.244, 5.615, 7.893], [8.18, 9.666, 0.911]], "Lu": [[8.974, 2.353, 9.301], [5.142, 8.476, 10.358], [10.857, 4.775, 10.049], [0.083, 7.029, 2.444], [10.835, 10.2, 3.266], [3.895, 11.251, 9.025], [10.752, 3.592, 3.539], [6.024, 11.254, 6.298], [9.226, 0.966, 6.222], [4.657, 8.564, 6.891], [6.753, 3.153, 6.034], [2.624, 5.98, 10.693], [7.99, 3.255, 0.986], [7.563, 6.005, 8.123], [5.768, 5.344, 11.114], [5.922, 6.01, 5.022], [5.253, 0.502, 0.872], [2.252, 2.063, 2.835]], "N": [[1.211, 7.532, 7.072], [4.191, 4.307, 9.841], [10.616, 8.012, 4.274], [5.536, 9.889, 8.502], [0.774, 0.314, 2.155], [1.592, 3.728, 4.545], [9.705, 8.018, 1.24], [7.121, 1.3, 4.952], [1.438, 1.016, 10.793], [3.577, 7.32, 8.958], [9.58, 6.467, 9.332], [7.499, 7.169, 3.886], [10.845, 9.011, 8.647], [4.858, 1.692, 7.413], [2.091, 10.407, 8.195], [7.739, 4.973, 5.54], [3.569, 0.164, 2.186], [1.239, 10.131, 4.837]], "O": [[4.414, 8.754, 3.359], [1.897, 6.789, 3.903], [7.072, 1.225, 9.673], [9.406, 11.156, 1.533], [5.907, 6.806, 7.105], [0.521, 2.954, 1.826], [2.87, 1.121, 4.839], [10.482, 2.666, 5.491], [4.696, 3.995, 5.239], [2.02, 9.004, 2.308], [1.801, 6.37, 1.329], [7.135, 3.765, 10.259], [11.044, 0.305, 7.326], [7.055, 10.468, 2.613], [4.308, 5.869, 3.364], [8.154, 2.504, 7.418], [3.713, 10.106, 10.879], [4.459, 1.564, 10.371], [0.75, 9.528, 10.834], [6.246, 9.241, 5.481], [0.815, 6.892, 10.017], [1.498, 4.214, 10.494], [9.509, 0.036, 4.322], [6.461, 10.253, 11.194], [7.207, 5.136, 1.423], [10.0, 0.681, 10.143], [3.9, 10.302, 5.796], [9.864, 5.561, 3.021], [1.744, 2.061, 7.099], [5.948, 4.368, 7.81], [8.648, 9.357, 10.261], [2.726, 4.5, 6.938], [9.215, 2.466, 2.568], [6.76, 1.725, 1.69], [4.333, 6.927, 0.54], [7.929, 10.957, 7.358], [10.77, 5.519, 6.161], [8.741, 7.362, 6.745], [9.812, 3.23, 11.15], [3.405, 3.018, 1.334], [3.819, 6.684, 5.981], [6.45, 6.772, 9.834], [6.883, 8.115, 1.478], [10.714, 3.577, 8.368]]}}, "structure_relaxed_by_dft": {"cubic_cell_side_angstrom": 11.277, "positions_angstrom": {"Hf": [[2.064, 10.57, 0.844], [0.475, 3.681, 6.617], [5.668, 2.795, 9.092], [10.366, 7.352, 7.63], [3.441, 2.54, 6.132], [2.758, 2.722, 10.821], [8.197, 6.772, 2.034], [10.938, 1.413, 0.834], [9.147, 6.272, 4.986], [10.314, 8.166, 10.467], [1.708, 8.374, 8.821], [0.213, 11.0, 9.254], [2.971, 5.196, 4.795], [3.108, 10.337, 3.886], [1.095, 8.02, 5.221], [7.352, 10.624, 9.206], [8.024, 0.942, 3.201], [3.313, 7.216, 2.306], [1.595, 0.017, 6.436], [6.356, 8.88, 3.547], [4.219, 5.581, 7.868], [8.15, 9.731, 0.928]], "Lu": [[8.955, 2.43, 9.303], [5.168, 8.53, 10.415], [10.867, 4.846, 10.088], [0.127, 7.047, 2.404], [10.816, 10.122, 3.253], [3.899, 11.261, 8.962], [10.782, 3.634, 3.591], [6.046, 11.19, 6.308], [9.249, 0.958, 6.2], [4.611, 8.512, 6.943], [6.746, 3.137, 5.999], [2.64, 5.971, 10.68], [8.018, 3.326, 1.046], [7.527, 5.967, 8.197], [5.751, 5.356, 11.113], [5.95, 6.016, 4.967], [5.196, 0.609, 0.876], [2.256, 2.016, 2.836]], "N": [[1.107, 7.468, 7.142], [4.195, 4.321, 9.805], [10.618, 7.945, 4.316], [5.552, 9.881, 8.509], [0.768, 0.292, 2.152], [1.702, 3.619, 4.549], [9.7, 8.161, 1.302], [7.121, 1.257, 4.962], [1.428, 1.004, 10.779], [3.562, 7.323, 8.932], [9.56, 6.526, 9.337], [7.517, 7.234, 3.853], [10.762, 9.059, 8.648], [4.858, 1.682, 7.39], [2.084, 10.351, 8.188], [7.727, 4.874, 5.27], [3.56, 0.104, 2.2], [1.247, 10.034, 4.827]], "O": [[4.363, 8.7, 3.372], [1.89, 6.72, 3.884], [7.056, 1.273, 9.619], [9.371, 11.24, 1.506], [5.863, 6.74, 7.079], [0.537, 2.945, 1.847], [2.868, 1.048, 4.833], [10.564, 2.594, 5.498], [4.691, 4.001, 5.29], [1.95, 8.916, 2.239], [1.83, 6.231, 1.362], [7.178, 3.813, 10.214], [11.05, 0.275, 7.302], [7.064, 10.477, 2.632], [4.328, 5.834, 3.355], [8.212, 2.542, 7.373], [3.698, 10.128, 10.86], [4.438, 1.593, 10.306], [0.752, 9.526, 10.766], [6.185, 9.192, 5.461], [0.795, 6.935, 10.146], [1.514, 4.204, 10.457], [9.498, 0.012, 4.297], [6.443, 10.346, 11.19], [7.178, 5.192, 1.431], [9.97, 0.723, 10.12], [3.846, 10.266, 5.848], [9.842, 5.585, 2.901], [1.773, 2.002, 7.118], [5.961, 4.35, 7.789], [8.606, 9.371, 10.272], [2.684, 4.457, 6.947], [9.236, 2.498, 2.616], [6.769, 1.774, 1.689], [4.323, 6.945, 0.548], [7.956, 10.939, 7.37], [10.79, 5.401, 5.946], [8.63, 7.221, 6.699], [9.832, 3.278, 11.167], [3.476, 2.886, 1.306], [3.701, 6.688, 6.007], [6.432, 6.802, 9.832], [6.847, 8.153, 1.427], [10.72, 3.65, 8.378]]}}, "run_times": ["melt and quench on the learned potential PET-MAD-S 1.6 (with VASP's single points, to correct its pressure), 6 runs (99 to 102 atoms): 9,122 to 17,584 s each on 4 vCPUs (AMD EPYC).", "r²SCAN+rVV10 relaxation in VASP, 6 runs (99 to 102 atoms): 1,783 to 10,842 s each on 16 vCPUs (AMD EPYC, Intel Xeon).", "r²SCAN response to a field in VASP, 4 runs (99 to 102 atoms): 2,737 to 7,657 s each on 16 vCPUs (AMD EPYC, Intel Xeon).", "r²SCAN response to a field in VASP (again, by damped steps, as the Born charges had missed their sum rule) (102 atoms): 7,615 s on 16 vCPUs (AMD EPYC).", "r²SCAN+rVV10 force constants in VASP, 4 runs (99 to 102 atoms): 1,400 to 1,557 s each on 16 vCPUs (AMD EPYC, Intel Xeon).", "r²SCAN+rVV10 elastic constants in VASP, 6 runs (99 to 102 atoms): 1,861 to 2,772 s each on 16 vCPUs (AMD EPYC).", "HSE06 levels in VASP, 4 runs (99 to 102 atoms): 409 to 1,090 s each on 16 vCPUs (AMD EPYC, Intel Xeon).", "r²SCAN optical spectrum in VASP, 4 runs (99 to 102 atoms): 1,203 to 2,197 s each on 16 vCPUs (AMD EPYC)."]}